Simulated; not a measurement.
{"reaction": "Rh(hfac)(chd) + H2 → RhH(chd) + Hhfac", "what": "Exchange of hfac in (1,3-cyclohexadiene)(hexafluoroacetylacetonato)rhodium with H2, in the gas", "ligands": {"hfac": "hexafluoroacetylacetonato", "chd": "1,3-cyclohexadiene"}, "about": "Each species is calculated as one uncharged molecule in vacuum, in its lowest form found, whatever its form in a real solid, liquid or vapour. Molecules are chosen to fill series, and some have never been made.", "series": ["Exchange of X in Rh(chd)X with H2, in the gas"], "method": {"program": "The DFT code, in Gaussian basis sets, with all electrons and scalar relativity (X2C).", "structures": "Shapes, conformers and spins were searched with the learned potential OrbMol-v2. The lowest few of each spin were then relaxed in PBE0-D3(BJ), which also gave the harmonic vibrations. That used x2c-TZVPPall on C and H, and the energies' basis on other atoms.", "energies": "Single points on those structures, each with a search for lower electronic states, in x2c-TZVPPall (quadruple zeta from K on) with added diffuse functions, and with no counterpoise correction. Open shells are unrestricted, and so is a singlet where that lowers it. Each species has the spin that is lowest in ωB97M-V, which is the main method. ωB97M(2) is a double hybrid. Its second-order term can fail badly for a partly filled d shell, above all in the first row.", "CCSD(T)": "On restricted Hartree–Fock orbitals, in x2c-TZVPPall, plus MP2's change on going to x2c-QZVPPall with added diffuse functions. Hf to Hg instead have cc-pwCVTZ-PP and cc-pwCVQZ-PP, with core potentials. The valence is correlated, with any shells just under it, and the rest is frozen. It isn't extrapolated to a complete basis.", "thermal_terms": "An ideal gas at 1 bar, of rigid rotors with PBE0-D3(BJ)'s unscaled harmonic vibrations. The entropy of modes under about 100 cm⁻¹ is damped by Grimme's formula. Only one conformer counts, so entropies and free energies of floppy molecules are rough. All the methods share these terms, and the spin–orbit shift.", "charges_and_bond_orders": "Intrinsic charges and spin populations come from the DFT code's own form of intrinsic atomic orbitals, and bond orders are Wiberg–Mayer indices in similar orbitals.", "spin_orbit_coupling": "Its shift is that of self-consistent two-component PBE0, in a triple-zeta basis with spin–orbit core potentials on heavy atoms. A light degenerate radical has its first-order lowering instead, and a free F, Cl or Br atom has its hydride's shift plus that lowering (an atom's from the DFT code's built-in PBE atom)."}, "check_against_measurements": "This reaction counts as unchecked, as the check had too few cases like it. On 30 measured exchange enthalpies (nearly all the mean, per ligand, of replacing all of a centre's halides, methyls or hydrides with HF or water), ωB97M-V is off by a mean of 5 kJ/mol (11%), and passes the marks that were set beforehand.", "check_of_the_search": "Of 139 random reactions that were searched again, with 2.5 times the effort and other random starts, 0 of 263 species and 2 of 32 saddles came out over 4 kJ/mol lower. The largest fall in a barrier was 41 kJ/mol (13%). The reaction enthalpies moved by a mean of 0.1 kJ/mol (0.04%). That leaves out 1 whose repeat hadn't ended.", "products_less_reactants": {"enthalpy_at_298_K_kJ_per_mol": {"ωB97M-V": 195.1, "PBE0-D3(BJ)": 191.5, "r²SCAN-D4": 212.1, "ωB97M(2)": 217.4, "CCSD(T)": 210.5}, "agreement": "The 5 values agree on its sign. They span 26 kJ/mol, or 13% of ωB97M-V's.", "its_parts_kJ_per_mol": {"ωB97M-V electronic energy": 185.6, "spin–orbit shift": -0.2, "PBE0-D3(BJ) zero-point energy": 17.1, "heating to 298 K": -7.5}, "PBE0-D3(BJ)_entropy_at_298_K_J_per_mol_K": 85, "ωB97M-V_Gibbs_energy_at_1_bar_kJ_per_mol": {"298 K": 170, "500 K": 151, "700 K": 133}, "D3(BJ)_dispersion's_part_of_PBE0's_value_kJ_per_mol": 11.9}, "barrier": {"path": "One step, in the reactant's spin, in which one molecule of the co-reactant binds to the centre, and passes a hydrogen to the leaving ligand's donor atom. No other mechanism was searched, and one may be faster. Oxidative addition followed by reductive elimination, a common path on a centre with d electrons to spare, wasn't searched.", "search": "It's the lowest found in 24 tries with the learned potential OrbMol-v2, refined in PBE0-D3(BJ). Only the potential's own saddle, which lies close by, was followed downhill to both sides.", "check_against_measurements": "This kind of step is unchecked, as the check had no such case. A check on 9 measured activation energies (of β-hydride elimination from alkyls of B, Al and Ga, and of the decay of SiH4, Si2H6 and GeH4) missed its marks, as only 5 gave a saddle in PBE0. With ωB97M-V added for such saddles, 9 of the same cases give one, and ωB97M-V is off by a mean of 10 kJ/mol (6.3%), and most on Si2H6, whose saddle lies under its products. Its changes between like molecules are 83% off, and too few are clear for a verdict.", "notes": ["In enthalpy the saddle lies below the separate products, so parting those takes more than this barrier."], "from_the_separate_reactants_to_the_saddle_without_tunnelling": {"enthalpy_at_298_K_kJ_per_mol": {"ωB97M-V": 105.7, "PBE0-D3(BJ)": 89.1, "r²SCAN-D4": 93.3, "ωB97M(2)": 111.7, "CCSD(T)": 111.7}, "agreement": "The 5 values agree on its sign. They span 23 kJ/mol, or 21% of ωB97M-V's.", "its_parts_kJ_per_mol": {"ωB97M-V electronic energy": 104.2, "spin–orbit shift": 0.1, "PBE0-D3(BJ) zero-point energy": 7.7, "heating to 298 K": -6.3}, "PBE0-D3(BJ)_entropy_at_298_K_J_per_mol_K": -104, "ωB97M-V_Gibbs_energy_at_1_bar_kJ_per_mol": {"298 K": 137, "500 K": 159, "700 K": 183}, "D3(BJ)_dispersion's_part_of_PBE0's_value_kJ_per_mol": -7.2}, "saddle_in_PBE0-D3(BJ)": {"imaginary_wavenumber_cm⁻¹": 982, "breaking": [{"bond": "H–H", "length_Å": 1.063, "order": 0.36}, {"bond": "Rh–O", "length_Å": 3.034, "order": 0.06}], "forming": [{"bond": "O–H", "length_Å": 1.223, "order": 0.38}, {"bond": "Rh–H", "length_Å": 1.655, "order": 0.4}], "moving_hydrogen's_intrinsic_charge_e": 0.24, "centre's_intrinsic_charge_e": 0.49, "atoms_Å": "Rh 0.000 0.000 0.000; F -4.327 -2.647 2.938; C -3.829 -1.414 2.827; F -4.617 -0.733 1.987; F -3.906 -0.836 4.023; C -2.386 -1.387 2.299; O -1.903 -0.221 2.352; C -1.843 -2.583 1.869; C -0.613 -2.767 1.218; C -0.127 -4.218 1.016; F -0.894 -5.120 1.629; F -0.119 -4.511 -0.288; F 1.114 -4.355 1.476; O 0.159 -1.934 0.723; H -2.423 -3.470 2.064; C -2.240 1.083 -1.499; C -1.867 -0.226 -2.205; C -0.392 -0.508 -2.139; C 0.573 0.479 -1.994; C 0.228 1.639 -1.219; C -1.086 1.631 -0.701; H -2.549 1.844 -2.225; H -3.094 0.929 -0.838; H -2.399 -1.067 -1.754; H -2.179 -0.206 -3.255; H -0.067 -1.473 -2.513; H 1.606 0.300 -2.269; H 0.965 2.391 -0.972; H -1.335 2.398 0.025; H 0.033 0.606 1.540; H -0.872 0.105 1.781"}}, "rates": {"method": "Transition-state theory for this one path, with no tunnelling or recrossing, for a free precursor molecule in 100 Pa of the co-reactant. It's capped where the step or its reverse would outrun the collisions of hard spheres 5 Å across. Oxidative addition followed by reductive elimination, a common path on a centre with d electrons to spare, wasn't searched. It's the forward rate alone, in the high-pressure limit, so a small molecule at a reactor's pressure can be far slower, and a surface far faster. The rates aren't checked against measurements, and an error of 10 kJ/mol changes one 8-fold at 300 °C. The methods share their entropies, whose error can be tenfold too, and isn't in the spread.", "200 °C": {"log10_of_the_rate_per_s": {"ωB97M-V": -10.3, "PBE0-D3(BJ)": -9.9, "r²SCAN-D4": -12.2, "ωB97M(2)": -12.8, "CCSD(T)": -12.0}, "spread_across_methods_in_powers_of_ten": 2.9, "in_ωB97M-V": {"set_by": "the products' parting", "ΔH_kJ_per_mol": 191, "log10_of_the_prefactor_of_exp(−ΔH/RT)_per_s": 10.7}}, "300 °C": {"log10_of_the_rate_per_s": {"ωB97M-V": -6.6, "PBE0-D3(BJ)": -6.3, "r²SCAN-D4": -8.1, "ωB97M(2)": -8.6, "CCSD(T)": -8.0}, "spread_across_methods_in_powers_of_ten": 2.4, "in_ωB97M-V": {"set_by": "the products' parting", "ΔH_kJ_per_mol": 189, "log10_of_the_prefactor_of_exp(−ΔH/RT)_per_s": 10.6}}, "400 °C": {"log10_of_the_rate_per_s": {"ωB97M-V": -4.0, "PBE0-D3(BJ)": -3.7, "r²SCAN-D4": -5.3, "ωB97M(2)": -5.7, "CCSD(T)": -5.2}, "spread_across_methods_in_powers_of_ten": 2.0, "in_ωB97M-V": {"set_by": "the products' parting", "ΔH_kJ_per_mol": 187, "log10_of_the_prefactor_of_exp(−ΔH/RT)_per_s": 10.5}}}, "species": [{"species": "Rh(hfac)(chd)", "name": "(1,3-cyclohexadiene)(hexafluoroacetylacetonato)rhodium", "formula": "C11H9F6O2Rh", "spin": "singlet", "spins_tried": ["singlet", "triplet"], "starts_relaxed": {"by the learned potential": 54, "by DFT, until clearly higher": 6}, "in_PBE0-D3(BJ)": {"bonds_to_the_centre": [{"ligand": "hfac", "count": 1, "binds": "by 2 of its 2 possible donor atoms", "distances_Å": {"Rh–O": [2.05, 2.05]}, "sum_of_those_bonds'_orders": 0.65, "ligand's_intrinsic_charge_e": -0.61}, {"ligand": "chd", "count": 1, "binds": "by 4 of its 4 possible donor atoms", "distances_Å": {"Rh–C": [2.067, 2.067, 2.113, 2.114]}, "sum_of_those_bonds'_orders": 1.99, "ligand's_intrinsic_charge_e": -0.02}], "angles_degrees": {"O–Rh–O": [89], "O–Rh–chd": [136]}, "centre's_charge_e": {"intrinsic": 0.63, "Bader": 0.68}, "dipole_moment_D": 3.84, "highest_filled_level_eV": -6.61, "orbital_gap_eV": 4.24, "zero_point_energy_kJ_per_mol": 507.5, "entropy_at_298_K_J_per_mol_K": 581, "strongest_harmonic_infrared_bands_[cm⁻¹,km/mol]": [[1194, 467], [1221, 165], [1235, 486], [1281, 438], [1679, 317]], "atoms_Å": "Rh 0.000 0.000 0.000; F -1.507 -4.414 -0.635; C -0.435 -4.306 0.151; F 0.367 -5.340 -0.109; F -0.841 -4.413 1.417; C 0.251 -2.950 -0.073; O -0.503 -1.980 0.175; C 1.569 -2.936 -0.516; C 2.251 -1.755 -0.789; C 3.686 -1.843 -1.330; F 4.525 -1.198 -0.519; F 4.119 -3.100 -1.447; F 3.759 -1.274 -2.535; O 1.852 -0.573 -0.668; H 2.070 -3.874 -0.683; C -0.960 2.192 -1.659; C -2.220 1.438 -1.216; C -1.992 0.702 0.077; C -1.218 1.238 1.120; C -0.038 1.942 0.704; C 0.169 1.993 -0.684; H -0.637 1.848 -2.643; H -1.157 3.265 -1.763; H -2.521 0.718 -1.979; H -3.068 2.121 -1.093; H -2.744 -0.032 0.350; H -1.382 0.992 2.162; H 0.714 2.243 1.424; H 1.155 2.296 -1.024"}}, {"species": "H2", "name": "hydrogen", "formula": "H2", "smiles": "[H][H]", "spin": "singlet"}, {"species": "RhH(chd)", "name": "(1,3-cyclohexadiene)hydridorhodium", "formula": "C6H9Rh", "spin": "singlet", "spins_tried": ["singlet", "triplet"], "starts_relaxed": {"by the learned potential": 46, "by DFT, until clearly higher": 5}, "in_PBE0-D3(BJ)": {"bonds_to_the_centre": [{"ligand": "H", "count": 1, "distances_Å": {"Rh–H": 1.598}, "bond_order": 0.71, "relaxed_force_constant_N_per_m": 198, "ligand's_intrinsic_charge_e": -0.27}, {"ligand": "chd", "count": 1, "binds": "by 4 of its 4 possible donor atoms", "distances_Å": {"Rh–C": [2.017, 2.061, 2.166, 2.308]}, "sum_of_those_bonds'_orders": 1.85, "ligand's_intrinsic_charge_e": -0.09}], "angles_degrees": {"H–Rh–chd": [133]}, "centre's_charge_e": {"intrinsic": 0.36, "Bader": 0.3}, "dipole_moment_D": 2.42, "highest_filled_level_eV": -5.79, "orbital_gap_eV": 4.12, "zero_point_energy_kJ_per_mol": 346.0, "entropy_at_298_K_J_per_mol_K": 349, "strongest_harmonic_infrared_bands_[cm⁻¹,km/mol]": [[420, 30], [828, 33], [1962, 391], [3023, 39], [3047, 29]], "atoms_Å": "Rh 0.000 0.000 0.000; H -0.462 -1.186 0.967; C 1.145 2.630 0.425; C 1.898 1.742 1.417; C 1.742 0.284 1.064; C 1.993 -0.139 -0.273; C 1.555 0.786 -1.287; C 0.900 1.934 -0.883; H 1.690 3.565 0.248; H 0.179 2.926 0.846; H 2.968 1.987 1.413; H 1.545 1.923 2.433; H 1.951 -0.426 1.856; H 2.444 -1.088 -0.534; H 1.559 0.483 -2.327; H 0.374 2.505 -1.641"}}, {"species": "Hhfac", "name": "hexafluoroacetylacetone (enol)", "formula": "C5H2F6O2", "smiles": "O=C(/C=C(\\O)C(F)(F)F)C(F)(F)F", "spin": "singlet"}], "run_times": ["search over shapes, conformers and spins, with the learned potential OrbMol-v2, 4 runs (2 to 29 atoms): 10 to 392 s each on 4 vCPUs (AMD EPYC, Intel Xeon).", "PBE0-D3(BJ) relaxations and vibrations, in the DFT code (29 atoms): 1,597 s on 16 vCPUs (AMD EPYC).", "single points in four functionals, with PBE0's charges and bond orders, in the DFT code, 2 runs (29 to 31 atoms): 439 to 534 s each on 16 vCPUs (AMD EPYC).", "PBE0-D3(BJ) relaxations and vibrations, in the DFT code (2 atoms): 3 s on 4 vCPUs (AMD EPYC).", "single points in four functionals, with PBE0's charges and bond orders, in the DFT code (2 atoms): 10 s on 4 vCPUs (AMD EPYC).", "PBE0-D3(BJ) relaxations and vibrations, in the DFT code, 2 runs (15 to 16 atoms): 81 to 281 s each on 8 vCPUs (AMD EPYC).", "single points in four functionals, with PBE0's charges and bond orders, in the DFT code, 2 runs (15 to 16 atoms): 58 to 414 s each on 8 vCPUs (AMD EPYC).", "PBE0 single points without and with spin–orbit coupling, in the DFT code, 2 runs (29 to 31 atoms): 37 to 38 s each on 16 vCPUs (AMD EPYC).", "CCSD(T) in a triple-zeta basis, and MP2 in a quadruple-zeta one, in the DFT code, 2 runs (29 to 31 atoms): 199 to 245 s each on one H200.", "PBE0 single points without and with spin–orbit coupling, in the DFT code, 2 runs (2 to 16 atoms): 3 to 19 s each on 4 vCPUs (AMD EPYC).", "CCSD(T) in a triple-zeta basis, and MP2 in a quadruple-zeta one, in the DFT code (2 atoms): 3 s on 4 vCPUs (AMD EPYC).", "CCSD(T) in a triple-zeta basis, and MP2 in a quadruple-zeta one, in the DFT code, 2 runs (15 to 16 atoms): 251 to 618 s each on 16 vCPUs (AMD EPYC).", "PBE0 single points without and with spin–orbit coupling, in the DFT code (15 atoms): 8 s on 8 vCPUs (AMD EPYC).", "search for the saddle point, with the learned potential OrbMol-v2 (31 atoms): 463 s on 4 vCPUs (AMD EPYC).", "PBE0-D3(BJ) saddle search and vibrations, in the DFT code (31 atoms): 425 s on 16 vCPUs (AMD EPYC)."]}